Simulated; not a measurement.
{"formula": "FeNiPdPt", "space_group": "I-4m2", "property": "relaxed structure and formation energy", "method": {"name": "r²SCAN", "program": "dft", "known_error": "On magnetic metals in our tests, it missed measured formation enthalpies by 0.08 eV per atom and volumes by 2% on average. Its competing phases and elements may have used any of our builds. Put on one zero, their energies agreed within 0.13 meV per atom in nine of ten, but about one magnetic run in fifty ended in another state."}, "notes": ["A learned potential took the relaxation's first steps, and DFT finished it. No distortion of lower symmetry was looked for, except any that an order of spins or orbitals brings, so the crystal may be unstable against one.", "The values with spin–orbit coupling rest on a further run, with no atom moved and the spins started along c. All the others leave it out.", "The hull is built from a list of measured and predicted phases of these elements, in the same method. Most of those were relaxed by a learned potential and then loosely by DFT, which in a few left the potential's cell as it was.", "In our tests the cohesive energies of 22 transition metals missed by 0.4 eV per atom on average, and a compound carries its elements' errors in proportion.", "The states at the Fermi level are averaged over about 0.1 eV.", "Our list of phases has no other structure of this formula, so none was compared.", "r²SCAN puts the magnetic metals Cr, Fe and Co too low in energy beside many of their compounds, so one that has been made can seem unstable, most of all where that element is among its competing phases. In our tests, the formation energies of CoSb, Co₂P, Zr₂Co, HfCo₂, FeGe, FeSi and Cr₃Si lay about 0.1 to 0.2 eV per atom above measured ones, but those of Pt's alloys with Cr or Fe (CrPt₃, FePt, FePt₃ and Fe₃Pt) lay about as far below.", "r²SCAN can give a metal moments that are too large, or that the real one lacks, and can choose the wrong order."], "structure": {"cell": {"a": 3.858, "c": 7.201}, "sites": [["Fe", "2a", 0, 0, 0], ["Ni", "2b", 0, 0, 0.5], ["Pd", "2c", 0, 0.5, 0.25], ["Pt", "2d", 0, 0.5, 0.75]], "relaxed_in": "r²SCAN", "before_relaxation": {"source": "a calculated one from the Alexandria database", "space_group": "I-4m2", "cell": {"a": 3.868, "c": 7.325}, "sites": [["Fe", "2a", 0, 0, 0], ["Ni", "2b", 0, 0, 0.5], ["Pd", "2c", 0, 0.5, 0.25], ["Pt", "2d", 0, 0.5, 0.75]]}}, "values": {"formation_energy_eV_per_atom": -0.2, "energy_above_hull_meV_per_atom": 37, "cohesive_energy_eV_per_atom": 4.97, "band_gap_eV": 0.0, "states_at_fermi_level_per_eV_per_atom": 0.93, "unenhanced_sommerfeld_coefficient_mJ_per_K2_per_mol_of_atoms": 2.19, "density_g_per_cm3": 12.89, "volume_Å3_per_atom": 13.4, "magnetic_order": "ferromagnetic", "kind_of_order_is_decided_in_this_method": true, "net_moment_μB_per_formula_unit": 4.89, "formation_energy_with_spin_orbit_eV_per_atom": -0.193, "band_gap_with_spin_orbit_eV": 0.0, "states_at_fermi_level_with_spin_orbit_per_eV_per_atom": 0.9, "dimensions_of_bonding": 3, "is_polar": false, "nearest_neighbours_Å": {"Fe–Pd": 2.64, "Fe–Pt": 2.64, "Ni–Pd": 2.64}, "neighbours": {"Fe": "4 Pd at 2.64 Å, 4 Pt at 2.64 Å and 4 Ni at 2.73 Å [cuboctahedron]", "Ni": "4 Pd at 2.64 Å, 4 Pt at 2.64 Å and 4 Fe at 2.73 Å [cuboctahedron]", "Pd": "4 Fe at 2.64 Å, 4 Ni at 2.64 Å and 4 Pt at 2.73 Å [cuboctahedron]", "Pt": "4 Fe at 2.64 Å, 4 Ni at 2.64 Å and 4 Pd at 2.73 Å [cuboctahedron]"}, "shortest_distances_of_other_pairs_Å": {"Fe–Fe": 3.86, "Ni–Ni": 3.86, "Pd–Pd": 3.86, "Pt–Pt": 3.86}, "lowest_mixture_of_other_formulas": [{"formula": "FeNi2Pt", "space_group": "P4/mmm", "share_of_atoms": 0.357, "formation_energy_eV_per_atom": -0.242, "structure_is_from": "Alexandria"}, {"formula": "Fe2Pd7", "space_group": "Fmmm", "share_of_atoms": 0.321, "formation_energy_eV_per_atom": -0.157, "structure_is_by_analogy": true}, {"formula": "FeNiPt2", "space_group": "P4/mmm", "share_of_atoms": 0.286, "formation_energy_eV_per_atom": -0.305, "structure_is_from": "the Materials Project"}, {"formula": "FePt", "space_group": "P4/mmm", "share_of_atoms": 0.036, "formation_energy_eV_per_atom": -0.341, "structure_is_from": "the Materials Project"}], "energy_above_that_mixture_meV_per_atom": 37}, "notes_on_the_results": {"notes": ["The formation energy is relative to ferromagnetic bcc Fe, ferromagnetic fcc Ni, fcc Pd (ferromagnetic in r²SCAN, unlike the real metal; the moments lower that metal by about 10 meV per Pd atom) and fcc Pt."]}, "run_times": {"relaxation_and_ground_state": ["The learned potential PET-OMat, first guess at the structure, which DFT may not use (4 atoms): 8 s on 4 vCPUs (AMD EPYC).", "r²SCAN single point, 12 runs: from 4 s (4 atoms, 200 k-points, spin-polarised) to 64 s (16 atoms, 200 k-points, spin-polarised, light settings) on 4 vCPUs (AMD EPYC), summing to 4.8 min.", "r²SCAN single point, 3 runs (spin-polarised): from 21 s (8 atoms, 500 k-points, light settings) to 37 s (16 atoms, 400 k-points) on 16 vCPUs (AMD EPYC), summing to 80 s.", "r²SCAN relaxation (4 atoms, 800 k-points, spin-polarised, 6 steps): 12 s on 4 vCPUs (AMD EPYC).", "r²SCAN relaxation, 4 runs (spin-polarised): from 18 s (8 atoms, 384 k-points, 5 steps) to 32 s (16 atoms, 196 k-points, 5 steps) on 16 vCPUs (AMD EPYC), summing to 99 s.", "r²SCAN single point with band energies (4 atoms, 3,888 k-points, bands at 336 k-points, spin-polarised): 16 s on 16 vCPUs (AMD EPYC).", "r²SCAN single point with density of states (4 atoms, 15×15×15 k-mesh, spin-polarised): 19 s on 16 vCPUs (AMD EPYC).", "r²SCAN+SOC single point with density of states (4 atoms, 15×15×15 k-mesh): 46 s on 16 vCPUs (AMD EPYC).", "Together these used 90 vCPU-minutes."]}}